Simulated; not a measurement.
{"formula": "MgCd", "space_group": "Pmma", "property": "optical response and colour of a metal", "method": {"name": "r²SCAN", "program": "dft", "known_error": "In our tests on 21 metals, its reflectance near 633 nm missed the measured one by 4 percentage points in the median, but by 19 to 28 in copper, TiN and AuAl₂, and in an earlier test by 38 in VN."}, "notes": ["The spectrum is that of independent particles, without local fields or spin–orbit coupling. The free electrons' damping isn't calculated, but taken as 0.1 eV. The transitions between bands are smeared by 0.1 eV, and their lifetimes, which would smooth peaks and dips, are left out.", "A reflectance is a flat surface's at normal incidence, and the colour is that of its mirror reflection in daylight. They and ε are means over polarisations. The film is free-standing and has that mean ε, and the sunlight is AM1.5G. The sphere is far smaller than the wavelength, and a value for a range is a mean over photon energy.", "The lowest plasmon is taken as the first energy at which ε₁ rises through zero with an ε₂ under 2, or under 5 if that zero is sharp. The strongest peak of energy loss can lie far higher. Over 8 eV ε₁ often grazes zero, so the plasmon can be many eV wide, and another zero could have counted. Its energy hasn't been tested against measurement."], "caution": "The crystal's structure or ground state is in some doubt; see the notes after the results.", "structure": {"cell": {"a": 4.953, "b": 3.213, "c": 5.248}, "sites": [["Mg", "2e", 0.25, 0, 0.1828], ["Cd", "2f", 0.25, 0.5, 0.6796]], "relaxed_in": "r²SCAN", "starting_structure": "a measured one from the Crystallography Open Database"}, "values": {"unscreened_plasma_energy_of_free_electrons_eV": 6.85, "least_unscreened_plasma_energy_over_polarisations_eV": 6.2, "polarisation_of_plasmon_and_onset": "along b", "lowest_plasmon_eV": 9.18, "interband_onset_eV": null, "reflectance_percent": {"450 nm": 84, "550 nm": 87, "633 nm": 84, "650 nm": 83}, "permittivity_at_633_nm": {"ε1": -36, "ε2": 24}, "interband_ε2": {"0.5 eV": 56, "0.75 eV": 53, "1 eV": 88, "1.25 eV": 71, "1.5 eV": 51, "2 eV": 22, "3 eV": 5.7, "5 eV": 0.84}, "plasmonic_quality_−ε1/ε2_at_633_nm": 1.5, "colour_CIELAB": {"L*": 94, "a*": -1, "b*": 1, "C*": 2}, "sunlight_absorbed_by_an_opaque_piece_percent": 17, "daylight_through_a_10_nm_film_percent": 15, "width_of_hyperbolic_range_eV": 0.0, "absorption_of_a_small_sphere_in_water_um2_per_um3": {"400 to 700 nm": 5.9, "700 to 1350 nm": 1.5}, "mean_interband_ε2_from_800_to_2500_nm": 65}, "ground_state": {"method": "r²SCAN", "program": "dft", "energy_above_hull_meV_per_atom": 0, "magnetic_order": "none"}, "notes_on_the_results": {"notes": ["The free electrons' plasma energy is 6.85 eV (6.8 along a, 7.5 along b and 6.2 along c). The plasmon is given for light polarised along b, where the crystal conducts best. With the transitions between bands, the lowest plasmon lies at 9.18 eV, where that polarisation's ε₁ rises through zero and ε₂, with the free electrons' part, is 0.27.", "Up to 8 eV, the mean ε₂ of the transitions between bands has a local peak of 90 at 1.0 eV. For light polarised along b, the ε₂ of the transitions between bands is already over 1 at 0.3 eV, the lowest energy that is looked at, so no onset is given. But it falls under 1 higher up. Counting only energies below 5 eV, it stays there longest from 4.80 eV, and that stretch lasts up to 19 eV, as far as is looked. A clear window, in which it stays under 1 just above the plasmon, is looked for only where the plasmon lies under 5 eV.", "At 633 nm, depending on the polarisation, it reflects 84% along a, 82% along b and 85% along c, a contrast of 3 points.", "The absorption of a small sphere of it in water has no strong, clear peak between 0.5 and 5 eV, but rises to 202 μm² per μm³ by 5 eV. The sphere's plasmon needs ε₁ near −3.5 and a small ε₂.", "From 0.85 eV to 1.26 eV, ε₁ is negative for one polarisation and positive for another. But to count as hyperbolic it has to be larger in size than ε₂ in both, and no such range is 0.05 eV wide. Within that stretch it comes nearest at 1.00 eV, where ε is −34 + 92i along a, −30 + 122i along b and 17 + 64i along c.", "The remaining notes are on the crystal's structure and ground state.", "Only estimates put some other structures of this formula higher, so one may still be lower. They rest on stored DFT results in the DFT code's r²SCAN."]}, "run_times": {"this_property": ["r²SCAN single point with independent-particle optics (4 atoms, 756 k-points, 25 empty bands): 9.4 min on 4 vCPUs (AMD EPYC)."]}}